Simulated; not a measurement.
{"material": "amorphous Si₅₁B₃₁Al₁₈ oxide", "nominal_atomic_percent": {"Al": 6.53, "B": 11.25, "O": 63.7, "Si": 18.51}, "how_its_cells_were_made": "The learned potential PET-MAD-S 1.6 cooled 6 melts of about 101 atoms (starting temperature 4300 to 4500 K) at 120 K/ps, with its pressure corrected to DFT's, to 45% of their starting temperature, and then to 300 K in a few ps. VASP, in r²SCAN+rVV10 without spin, then relaxed each glass's atoms and volume at 0 K. Springs kept the hot anions from pairing. So fast a quench leaves more disorder than a real glass has, and the composition may really crystallise or unmix.", "cell": "Number 2 of 6. One cell's values scatter about the glass's.", "atoms_in_the_cell": {"Al": 6, "B": 12, "O": 65, "Si": 19}, "structure": {"method": "A learned potential's quench, last relaxed in r²SCAN+rVV10 by our DFT code.", "cubic_cell_side_angstrom": 11.127, "positions_angstrom": {"Al": [[9.3, 4.64, 9.58], [9.75, 1.72, 3.29], [6.11, 3.03, 1.15], [8.1, 8.44, 5.68], [3.43, 9.97, 3.23], [6.07, 6.05, 2.26]], "B": [[8.39, 6.32, 7.29], [0.21, 6.14, 8.2], [10.57, 5.06, 3.35], [9.85, 6.21, 5.31], [4.44, 4.85, 9.06], [0.72, 1.07, 1.55], [2.87, 11.07, 0.99], [9.78, 8.11, 3.49], [0.2, 2.05, 5.55], [9.75, 10.58, 6.77], [6.7, 5.1, 8.18], [3.9, 10.78, 7.73]], "O": [[6.5, 4.95, 6.84], [1.17, 8.1, 0.58], [8.97, 2.76, 2.14], [10.77, 5.53, 4.63], [4.49, 7.99, 5.79], [9.34, 5.24, 2.78], [3.07, 4.18, 3.36], [10.86, 10.09, 7.35], [2.93, 0.31, 7.04], [9.36, 0.89, 6.84], [2.03, 6.63, 2.73], [6.99, 4.5, 1.87], [1.2, 5.32, 7.71], [4.68, 6.0, 1.29], [0.18, 2.56, 6.87], [9.03, 4.64, 0.15], [9.31, 5.74, 6.46], [10.75, 1.03, 9.03], [6.29, 0.09, 0.02], [1.9, 8.77, 6.51], [4.59, 3.48, 0.52], [8.9, 0.58, 10.9], [0.27, 1.55, 0.33], [8.88, 9.03, 3.09], [2.33, 4.76, 0.94], [4.53, 8.65, 3.29], [6.79, 0.45, 6.37], [11.09, 7.4, 7.6], [5.83, 4.92, 9.17], [7.35, 0.95, 8.87], [0.47, 4.49, 2.69], [9.39, 7.47, 4.76], [8.55, 0.78, 4.21], [4.13, 10.78, 1.65], [3.0, 2.45, 5.43], [10.91, 7.8, 2.89], [1.38, 8.95, 9.12], [7.77, 7.47, 7.05], [6.78, 8.54, 4.48], [7.65, 2.81, 5.68], [7.04, 7.5, 2.01], [10.98, 10.19, 10.81], [0.98, 0.93, 5.34], [3.38, 11.09, 4.51], [2.92, 5.09, 5.7], [3.82, 4.39, 7.94], [6.62, 10.2, 2.39], [8.88, 9.89, 6.06], [5.89, 1.61, 2.16], [5.17, 3.69, 4.97], [8.0, 5.58, 8.48], [10.51, 2.57, 4.64], [5.58, 6.27, 3.95], [11.03, 0.81, 2.56], [1.92, 9.32, 2.76], [4.9, 0.34, 8.36], [3.26, 6.88, 7.7], [9.33, 3.18, 8.61], [7.14, 2.58, 10.95], [3.7, 5.37, 10.04], [2.52, 10.3, 11.05], [2.11, 0.82, 1.65], [3.99, 9.43, 7.88], [5.75, 2.57, 7.39], [10.54, 5.75, 9.18]], "Si": [[0.72, 8.82, 7.65], [10.47, 0.58, 10.56], [7.42, 1.09, 10.49], [8.66, 4.24, 1.65], [2.74, 5.4, 7.27], [6.24, 3.49, 6.16], [2.59, 0.88, 5.55], [6.18, 1.06, 7.77], [1.99, 5.02, 2.48], [8.04, 1.22, 5.63], [5.21, 7.75, 4.39], [7.28, 8.83, 2.83], [3.55, 3.84, 4.86], [5.76, 0.16, 1.55], [1.28, 7.97, 2.22], [3.87, 4.9, 0.46], [10.22, 2.06, 7.92], [3.4, 8.27, 6.94], [1.23, 9.36, 10.68]]}}, "density": {"method": "The volume that VASP's r²SCAN+rVV10 gave after the learned potential's quench.", "known_error": "It was 4% from the measured density (root mean square) in 45 oxide glasses and dense films.", "g_per_cm3": 2.25}, "thermal_conductivity": {"method": "Calculated by the harmonic theory of Allen and Feldman, in r²SCAN+rVV10 without spin, by our plane-wave PAW DFT code. That relaxed the cell's atoms again at its volume, to 0.003 eV/Å, and found its force constants by perturbation theory, at 500 eV and Γ. They were interpolated to 4×4×4 wavevectors, with the long-ranged forces of the Born charges. A mode's diffusivity sums its couplings to the others by the heat flux, and we gave that sum's delta function a Gaussian's standard deviation of 1.6 meV, which is four spacings of the lower half of the modes. The modes have Bose–Einstein statistics, and the structure is frozen at every temperature. Anharmonicity, the long free paths of sound waves, any electrons' heat and a film's interfaces are left out.", "known_error": "It usually reads low, and it failed its check on films. For about 55 bulk oxide glasses at room temperature, it gave a median 0.8 of the measured value, and 0.65 to 1.1 for eight in ten. About a quarter of those were measured as diffusivities, which we multiplied by our own heat capacities. For 19 oxide and nitride films the median was 0.8 too, but that range was 0.5 to 1.6, and it predicted the changes between one laboratory's films no better than assuming none. In–Zn and In–Ga–Zn oxides read 0.45 to 0.75, and no oxide of Hf or Zr could be checked. Other temperatures are nearly unchecked, and the cold values can be much lower still, as Si₃N₄'s was at 100 K.", "at_300_k_w_per_m_k": 0.838, "along_x_y_and_z_at_300_k_w_per_m_k": [0.923, 0.825, 0.766], "by_temperature_w_per_m_k": {"100 K": 0.418, "150 K": 0.577, "200 K": 0.69, "250 K": 0.774, "300 K": 0.838, "400 K": 0.927, "500 K": 0.984, "600 K": 1.02}}, "dielectric_response": {"method": "Perturbation theory in r²SCAN+rVV10 by our DFT code, on a shifted 2×2×2 mesh, with the ions' part from the harmonic modes at Γ. One soft mode can dominate that part in a cell.", "known_error": "These weren't themselves checked against measurements. In 356 oxide cells both constants were a median 2% above those of a method in VASP, whose static constant erred by about 25% against measured oxides. That one was 1.6 to 1.8 times too high for five of nine films with much La or Zr, and only 0.4 to 0.6 of the four highest measured constants, those of Nb₂O₅, SrTa₂O₆, LaLuO₃ and a bismuth borate.", "electronic_dielectric_constant": 2.24, "static_dielectric_constant": 4.11, "mean_born_charges_e": {"Al": 2.7, "B": 2.21, "O": -1.6, "Si": 3.22}}, "run_times": ["r²SCAN+rVV10 relaxation, perturbation theory with a field and Allen–Feldman sums in our DFT code (102 atoms): 439 s on 16 vCPUs (AMD EPYC)."]}